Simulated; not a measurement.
{"formula": "MnFe3Nb8O24", "space_group": "P1", "property": "spontaneous polarisation and its reversal", "method": {"name": "r²SCAN+U (U = 1.7 eV on Mn and 2.5 eV on Fe), with a search for a non-polar structure from which the Berry phase could be followed, at 0 K", "program": "The DFT code, with our own scripts for that search", "known_error": "The error of these figures isn't known, since our tests against measurement counted no such run."}, "notes": ["References were sought only in the crystal's primitive cell. An antipolar order that needs a larger cell wasn't tried, and could lie far lower, even below the crystal.", "The remaining notes are on the crystal's structure and ground state.", "The crystal's structure is within 0.1 Å of space group P2.", "In our tests on oxides, the gap in r²SCAN with a U missed measured ones by 0.5 eV on average, and was about as often too wide as too narrow.", "r²SCAN+U can choose the wrong magnetic order, or give one to a crystal that really has none.", "With a U, an order of the d orbitals can distort a crystal far more than it really does."], "caution": "Some of these results are doubtful; see the notes after them.", "values": {"spontaneous_polarisation_μC_per_cm2": null, "switching_barrier_upper_bound_meV_per_atom": null, "polar_well_depth_upper_bound_meV_per_atom": null, "ideal_switching_field_upper_bound_MV_per_cm": null}, "structure": {"cell": {"a": 5.055, "b": 5.764, "c": 14.359, "alpha": 89.84, "beta": 89.79, "gamma": 89.89}, "sites": [["Mn", "1a", 0, 0, 0], ["Fe", "1a", 0.495, 0.1617, 0.5007], ["Fe", "1a", 0.5007, 0.6569, 0.0009], ["Fe", "1a", 0.9952, 0.4944, 0.5006], ["Nb", "1a", 0.0001, 0.0082, 0.6602], ["Nb", "1a", 0.4968, 0.6458, 0.3396], ["Nb", "1a", 0.4978, 0.1427, 0.8377], ["Nb", "1a", 0.499, 0.1465, 0.1622], ["Nb", "1a", 0.5008, 0.645, 0.6604], ["Nb", "1a", 0.9968, 0.0116, 0.3401], ["Nb", "1a", 0.9977, 0.5111, 0.162], ["Nb", "1a", 0.9988, 0.5084, 0.8378], ["O", "1a", 0.146, 0.2167, 0.4193], ["O", "1a", 0.1525, 0.7084, 0.0811], ["O", "1a", 0.1715, 0.1991, 0.7544], ["O", "1a", 0.1725, 0.7013, 0.7434], ["O", "1a", 0.1745, 0.7282, 0.4025], ["O", "1a", 0.1787, 0.2278, 0.0987], ["O", "1a", 0.3186, 0.4244, 0.9013], ["O", "1a", 0.3245, 0.9559, 0.2562], ["O", "1a", 0.325, 0.4565, 0.2452], ["O", "1a", 0.3251, 0.9329, 0.596], ["O", "1a", 0.3441, 0.449, 0.5806], ["O", "1a", 0.3521, 0.9367, 0.9185], ["O", "1a", 0.6463, 0.4402, 0.4193], ["O", "1a", 0.6498, 0.9455, 0.0818], ["O", "1a", 0.6716, 0.452, 0.7539], ["O", "1a", 0.6721, 0.9516, 0.7431], ["O", "1a", 0.6744, 0.9295, 0.4023], ["O", "1a", 0.6757, 0.4325, 0.0972], ["O", "1a", 0.8181, 0.2238, 0.9003], ["O", "1a", 0.8244, 0.7026, 0.2559], ["O", "1a", 0.8255, 0.7221, 0.596], ["O", "1a", 0.8257, 0.203, 0.2446], ["O", "1a", 0.8441, 0.2063, 0.5804], ["O", "1a", 0.8441, 0.7078, 0.9176]], "relaxed_in": "r²SCAN+U (U = 1.7 eV on Mn and 2.5 eV on Fe)", "starting_structure": "a calculated one from the Materials Project"}, "ground_state": {"method": "r²SCAN+U", "program": "dft", "energy_above_hull_meV_per_atom": 0, "magnetic_order": "ferrimagnetic", "kind_of_order_is_decided_in_this_method": false}, "notes_on_the_results": {"notes": ["Those differ slightly, which adds to the error of any difference between the runs, and can by itself fail a check.", "No polarisation or barrier is given. The reference is a non-polar structure halfway to the reversed crystal, but a point on the way to it couldn't be calculated. Each atom is taken straight to a nearby place of its kind in the reversed copy, so routes on which a group turns far, and most on which layers slide, aren't tried.", "Relaxed with its symmetry held, the reference has space group P-1, and came out 42.1 meV per atom above the crystal.", "With its own axes and origin, it has a = 5.003 Å, b = 5.809 Å, c = 14.865 Å, alpha = 96.72°, beta = 90.25° and gamma = 90.07°, with Mn at 1a (0, 0, 0), Fe at 1e (0.5, 0.5, 0), Fe at 1f (0.5, 0, 0.5), Fe at 1g (0, 0.5, 0.5), Nb at 2i (0.0359, 0.0898, 0.3356), Nb at 2i (0.0457, 0.5294, 0.1619), Nb at 2i (0.4524, 0.5244, 0.6609), Nb at 2i (0.4658, 0.0839, 0.8342), O at 2i (0.1364, 0.6214, 0.7443), O at 2i (0.1402, 0.1273, 0.7533), O at 2i (0.1825, 0.3129, 0.0787), O at 2i (0.1967, 0.9286, 0.4148), O at 2i (0.2223, 0.3991, 0.396), O at 2i (0.2268, 0.7888, 0.0961), O at 2i (0.2689, 0.7824, 0.5951), O at 2i (0.2799, 0.3916, 0.8955), O at 2i (0.313, 0.9192, 0.9128), O at 2i (0.315, 0.306, 0.5785), O at 2i (0.3587, 0.1327, 0.2548) and O at 2i (0.3627, 0.6257, 0.245).", "This reference did relax, but we give no depth for the polar well where a calculation on its route failed or is in doubt.", "With a U this crystal's electrons have several states, which weren't searched again in the reference. That could therefore lie lower, so its energy, the well's depth and the field aren't given as values. Where a reference slides back into the crystal, it is relaxed again from a symmetric filling of the orbitals, which can leave it tens of meV per atom too high.", "The remaining notes are on the crystal's structure and ground state.", "The crystal's relaxation began in space group P2 with 36 atoms in the primitive cell, and didn't keep that symmetry.", "The magnetic order is undecided, since the lowest states are too close to rank with confidence.", "The gap depends on the order: in r²SCAN+U and on the same k-points, another state, with opposed spins and no net moment, has a gap that is 0.09 eV wider."]}, "run_times": {"this_property": ["r²SCAN+U relaxation, 4 runs (36 atoms, 24 k-points, spin-polarised): from 2.6 min (18 steps) to 5.2 min (17 steps) on 16 vCPUs (AMD EPYC), summing to 15 min.", "r²SCAN+U single point, 3 runs (36 atoms, 100 k-points, spin-polarised): 6.8 to 8.9 min each on 32 vCPUs (AMD EPYC), summing to 25 min.", "r²SCAN+U relaxation, with its SCF unconverged (36 atoms, 24 k-points, spin-polarised): 3.2 min on 16 vCPUs (AMD EPYC).", "r²SCAN+U relaxation (36 atoms, 24 k-points, spin-polarised, 2 steps): 4.9 min on 32 vCPUs (AMD EPYC).", "r²SCAN+U single point, with its SCF unconverged, 2 runs (36 atoms, 100 k-points, spin-polarised): 7.1 to 7.6 min each on 16 vCPUs (AMD EPYC).", "r²SCAN+U single point (36 atoms, 100 k-points, spin-polarised): 1.8 min on 16 vCPUs (AMD EPYC).", "r²SCAN+U single point with band energies, with its SCF unconverged, 2 runs (36 atoms, 100 k-points, spin-polarised): 7.8 min (bands at 29 k-points) and 8.4 min (bands at 71 k-points) on 16 vCPUs (AMD EPYC).", "r²SCAN+U single point with band energies, 2 runs (36 atoms, 100 k-points, spin-polarised): 10 min (bands at 29 k-points) and 11 min (bands at 71 k-points) on 32 vCPUs (AMD EPYC).", "r²SCAN+U single point with Berry-phase polarisation, with its SCF unconverged, 5 runs (36 atoms, 50 k-points, spin-polarised): 4.1 to 12 min each on 16 vCPUs (AMD EPYC), summing to 36 min.", "r²SCAN+U single point with Berry-phase polarisation, 2 runs (36 atoms, 50 k-points, spin-polarised): 8.2 to 9.2 min each on 16 vCPUs (AMD EPYC).", "Together these used 55 vCPU-hours."]}}